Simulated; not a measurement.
{"formula": "CsSnF3", "space_group": "Pnma", "property": "Seebeck coefficient against doping and temperature", "of": {"carriers": "electrons"}, "method": {"name": "Boltzmann equation at a constant relaxation time, on HSE06's bands with spin–orbit coupling, as our own script fitted them to its levels and r²SCAN's", "program": "The DFT code and BoltzTraP2 26.3.1", "known_error": "In our only tests with gaps over 1 eV in r²SCAN, on three oxides and TiCoSb, whose gaps reach 2.2 eV, it fell short of all 14 measured coefficients, typically by a third. Our checks add no k-points between the lines that a note describes, so a value can occasionally be off by several times what they show, above all where many bands cross near an edge, as in a supercell."}, "notes": ["Each mass is that of one parabolic band with as many electrons and the same conductivity or Seebeck coefficient.", "The values without an axis are for grains of all orientations side by side.", "While one sign of carrier conducts, the coefficient depends on how the relaxation time changes with energy, and not on its length. The second set of values has scattering in proportion to the density of states, which in doped crystals missed measurements by more, nearly always falling short, and sometimes had the wrong sign.", "The highest power factor is sought among the dopings of 10¹⁷ to 10²¹ per cm³ that give the coefficient the carriers' own sign, and leave the Fermi level within 0.5 eV of the gap.", "Doping only moves the Fermi level in the static crystal's bands, which is crude at 10²¹ per cm³. Phonon drag and polarons are left out, and whether the crystal can be so doped or so heated isn't calculated.", "The remaining notes are on the crystal's structure and ground state.", "The gap of a halide in r²SCAN is typically 25 to 35% too narrow, by our tests."], "values": {"net_doping_per_cm3": [1e+18, 1e+19, 1e+20, 1e+21], "seebeck_coefficient_microvolt_per_K": {"300 K": [-604, -406, -215, -73], "600 K": [-694, -496, -300, -125], "900 K": [-742, -544, -347, -159]}, "seebeck_coefficient_with_scattering_by_density_of_states_microvolt_per_K": {"300 K": [-559, -363, -178, -33], "600 K": [-642, -444, -249, -82], "900 K": [-692, -494, -298, -118]}, "seebeck_coefficient_by_axis_microvolt_per_K": {"a": {"300 K": [-598, -400, -206, -60], "600 K": [-678, -480, -284, -109], "900 K": [-722, -524, -327, -138]}, "b": {"300 K": [-605, -408, -214, -50], "600 K": [-677, -479, -282, -104], "900 K": [-727, -528, -331, -149]}, "c": {"300 K": [-629, -435, -283, -149], "600 K": [-806, -608, -410, -186], "900 K": [-813, -615, -414, -197]}}, "conductivity_over_relaxation_time_1e18_per_ohm_m_s": {"300 K": [0.018, 0.18, 1.8, 17], "600 K": [0.017, 0.17, 1.7, 16], "900 K": [0.016, 0.16, 1.6, 15]}, "conductivity_over_relaxation_time_by_axis_1e18_per_ohm_m_s": {"a": {"300 K": [0.021, 0.21, 2.1, 16], "600 K": [0.018, 0.18, 1.8, 15], "900 K": [0.015, 0.15, 1.5, 13]}, "b": {"300 K": [0.03, 0.3, 3.0, 24], "600 K": [0.027, 0.27, 2.6, 21], "900 K": [0.023, 0.23, 2.2, 19]}, "c": {"300 K": [0.0032, 0.032, 0.29, 9.6], "600 K": [0.0064, 0.065, 0.69, 11], "900 K": [0.0092, 0.092, 0.95, 12]}}, "fermi_level_above_the_conduction_band_bottom_eV": {"300 K": [-0.12, -0.06, 0.01, 0.14], "600 K": [-0.29, -0.17, -0.04, 0.13], "900 K": [-0.49, -0.31, -0.12, 0.1]}, "conductivity_mass_in_electron_masses": {"300 K": [1.5, 1.5, 1.6, 1.7], "600 K": [1.6, 1.6, 1.7, 1.8], "900 K": [1.8, 1.8, 1.8, 1.9]}, "seebeck_mass_in_electron_masses": {"300 K": [2.4, 2.4, 2.3, 2.5], "600 K": [2.4, 2.4, 2.4, 2.4], "900 K": [2.3, 2.3, 2.3, 2.2]}, "highest_power_factor_over_relaxation_time_1e10_W_per_m_K2_s": {"300 K": 9.4, "600 K": 25, "900 K": 37}, "doping_at_that_power_factor_per_cm3": {"300 K": 3e+20, "600 K": 8e+20, "900 K": 9e+20}, "seebeck_coefficient_at_that_power_factor_microvolt_per_K": {"300 K": -142, "600 K": -143, "900 K": -168}, "gap_of_these_bands_eV": 4.7}, "structure": {"cell": {"a": 6.824, "b": 4.467, "c": 14.676}, "sites": [["Cs", "4c", 0.0408, 0.25, 0.1453], ["Sn", "4c", 0.451, 0.25, 0.8873], ["F", "4c", 0.0965, 0.25, 0.3663], ["F", "4c", 0.1879, 0.25, 0.9522], ["F", "4c", 0.2936, 0.25, 0.7688]], "relaxed_in": "r²SCAN", "starting_structure": "a measured one from the Crystallography Open Database"}, "ground_state": {"method": "r²SCAN", "program": "dft", "energy_above_hull_meV_per_atom": 10, "magnetic_order": "none"}, "notes_on_the_results": {"notes": ["The bands are r²SCAN's, corrected by a fit to HSE06's own levels at 35 k-points. Near the edges the fit misses a point that is left out of it by about 2 meV, on average.", "The bands have a gap of 4.70 eV, against a gap of 4.10 eV in r²SCAN with spin–orbit coupling.", "The sums count the calculated bands' states within 1.2 eV of the band edges, with BoltzTraP2's limit on the Fermi function's argument (fd._FD_XMAX) set to 60. For the second set, our script finds the mean squared velocity at each energy in bins of 0.005 meV, on up to eight randomly shifted k-meshes.", "BoltzTraP2 interpolated the bands from 1,265 k-points that symmetry leaves distinct, and misses further points near the edges by about 1 meV. The crystal's lattice planes lie up to 14.7 Å apart, so each k-point near a band edge was put on a line of 16 across the zone, at right angles to those planes. As a check, the sums were repeated with lines of half as many, and with a Fourier series that is smoother from one line to the next, each time with other random shifts. That changes the given tables of Seebeck coefficients and conductivities by 2% or less, with a coefficient's size taken as at least 86 μV/K and at most 500.", "The remaining notes are on the crystal's structure and ground state.", "The crystal's relaxation began in space group P2_1/c with 20 atoms in the primitive cell, and ended within 0.03 Å of the higher symmetry of space group Pnma."]}, "run_times": {"this_property": ["r²SCAN+SOC single point with band energies, 9 runs (20 atoms, 24 k-points): from 23 s (bands at 4 k-points) to 78 s (bands at 67 k-points) on 16 vCPUs, summing to 6.7 min.", "Gaussian-process model of a hybrid's correction to the bands, 3 runs: 1 to 2 s each on 4 vCPUs (AMD EPYC), summing to 4 s.", "HSE06+SOC single point with band energies, 3 runs (20 atoms, 8 k-points, light settings): from 82 s to 1.7 min (both of those: bands at 9 k-points) on 32 vCPUs, summing to 4.6 min.", "r²SCAN+SOC single point with band energies, 12 runs (20 atoms, 24 k-points): from 61 s (bands at 80 k-points) to 5.4 min (bands at 79 k-points) on 16 vCPUs (Intel Xeon), summing to 26 min.", "BoltzTraP2, band interpolation and Boltzmann transport, 3 runs (20 atoms, 8 bands): from 11 s (637 irreducible k-points) to 30 s (1,265 irreducible k-points) on 4 vCPUs (AMD EPYC), summing to 70 s.", "Together these used 11 vCPU-hours."]}}